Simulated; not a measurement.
{"formula": "Mo5Sb4", "space_group": "I4/m", "property": "plasma frequency and Fermi velocity", "method": {"name": "r²SCAN", "program": "The DFT code and BoltzTraP2 26.3.1", "known_error": "In our tests on 28 metals, its plasma frequencies missed the measured ones by 13% in the median and were mostly too high, most of all in the magnets Fe and FeSn, at 1.7 and 2.6 times the measured."}, "notes": ["BoltzTraP2 interpolated the bands from 180 irreducible k-points. The sums over the Fermi surface are at 300 K, without spin–orbit coupling. The plasma frequency is Drude's, unscreened. All electrons are taken to have one mean free path λ, which isn't calculated. Correlations that make electrons heavier are left out."], "structure": {"cell": {"a": 10.153, "c": 3.458}, "sites": [["Mo", "2a", 0, 0, 0], ["Mo", "8h", 0.3088, 0.3852, 0], ["Sb", "8h", 0.0625, 0.289, 0]], "relaxed_in": "r²SCAN", "starting_structure": "a calculated one from the Alexandria database"}, "values": {"plasma_frequency_eV": 2.74, "rms_fermi_velocity_1e5_m_per_s": 3.25, "resistivity_times_mean_free_path_1e-16_ohm_m2": 22.2, "lowest_plasma_frequency_eV": 2.21, "highest_plasma_frequency_eV": 3.57, "resistivity_times_mean_free_path_along_best_axis_1e-16_ohm_m2": 13.4, "resistivity_times_mean_free_path_along_worst_axis_1e-16_ohm_m2": 33.0}, "ground_state": {"method": "r²SCAN", "program": "dft", "energy_above_hull_meV_per_atom": 55, "magnetic_order": "none"}, "notes_on_the_results": {"notes": ["The plasma frequency is 2.21 eV in the ab plane and 3.57 along c, with a root mean square of 2.74. On their own k-mesh, these sums have 0.54 states per eV and atom at the Fermi level.", "The resistivity times λ is 33.0 × 10⁻¹⁶ Ω m² in the ab plane and 13.4 along c, with a harmonic mean of 22.2."]}, "run_times": {"this_property": ["r²SCAN single point with band energies, 3 runs (9 atoms, 324 k-points): from 8 s (bands at 96 k-points) to 18 s (bands at 320 k-points) on 16 vCPUs (AMD EPYC), summing to 36 s.", "BoltzTraP2, band interpolation and Boltzmann transport, 2 runs (9 atoms, 5 bands): 3 s (96 irreducible k-points) and 3 s (180 irreducible k-points) on 4 vCPUs (AMD EPYC).", "Together these used 10 vCPU-minutes."]}}